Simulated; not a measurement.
{"material": "amorphous Al₅₉La₂₇Hf₇Si₇ oxynitride with 33% N", "family": "amorphous high-κ oxides", "design": {"base": "Al", "second": "Hf", "second_percent": 7, "third": "La", "third_percent": 27, "fourth": "Si", "fourth_percent": 7, "nitrogen": 33}, "nominal_atomic_percent": {"Al": 25.13, "Hf": 2.98, "La": 11.5, "N": 18.94, "O": 38.46, "Si": 2.98}, "method": "One cell of this glass, which learned potentials quenched from the melt and DFT then relaxed. One cell's values scatter about the glass's. Springs kept the hot anions from pairing. So fast a quench leaves more disorder than a real glass has, and the composition may really crystallise or unmix. VASP then calculated the cells in r²SCAN+rVV10 at one k-point, without spin. A cell counts as relaxed if no force is over 0.15 eV/Å. A learned potential proposes how the ions follow a strain or a field, and directions in which it slides are pinned. That can leave one cell's modulus a fifth too high. The moduli are Voigt's averages, an upper bound. Neighbours are counted within 1.32 times the cation's usual distance to its three nearest anions, and their means are over the cations. The mean bond length averages each kind of bond's median. The formation energy is from the elements' crystals and molecules, whose runs had their own cutoff and k-meshes, with no correction. The electrons' responses are plain r²SCAN's. The spectrum is of independent electrons on a finer mesh, with the empty bands raised by HSE06's shift. Tauc's line is fitted where α is 30,000 to 200,000 per cm, and no gap is given where it ends well below the cells' lowest transitions. The index is at 633 nm, from ε∞ in a finite field, with that spectrum's dispersion.", "check_against_measurements": {"summary": "Against measurements on dense films and bulk glasses of oxides and oxynitrides, this method's mean error, and its root-mean-square error in a change, were: density 1% low and 5% (45 cases); Young's modulus 18% low and 21% (29 cases); index 1% high and 3% (34 cases); dielectric constant κ 3% low and 37% (76 cases); Tauc gap 13% low and 23% (31 cases, and 1 with no value). Over amorphous materials of all sorts, they were 1% high and 2% for 50 bond lengths, and 1% high and 13% for 53 coordination numbers. No formation energy or thermal conductivity was compared.", "properties": {"density": {"bar": "met", "least_change_taken_as_resolved": "12%"}, "Young's modulus": {"bar": "missed, with an error in a change of 21% (23% among films), against a bar of 11% and 64% for predicting no change", "least_change_taken_as_resolved": "26%"}, "refractive index": {"bar": "missed, with an error in a change of 4.1% among films, against a bar of 3.5% and 19% for predicting no change", "least_change_taken_as_resolved": "7%"}, "dielectric constant κ": {"bar": "missed, with an error in a change of 37% (45% among films), against a bar of 15% and 90% for predicting no change", "least_change_taken_as_resolved": "57%"}, "Tauc gap": {"bar": "missed, with an error in a change of 23%, against a bar of 9% and 39% for predicting no change", "least_change_taken_as_resolved": "26%"}, "mean bond length": {"bar": "missed, with an error in a change of 2.7% among films, against a bar of 2% and 22% for predicting no change", "least_change_taken_as_resolved": "4%"}, "mean coordination number": {"bar": "missed, with an error in a change of 13% (15% among films), against a bar of 10% and 69% for predicting no change", "least_change_taken_as_resolved": "17%"}}}, "atoms_in_the_cell": {"Al": 25, "Hf": 3, "La": 12, "N": 19, "O": 39, "Si": 3}, "density_g_per_cm3": 4.844, "youngs_modulus_gpa": 117.26, "mean_coordination": 5.0, "mean_bond_length_angstrom": 2.103, "formation_energy_ev_per_atom": -2.72, "static_dielectric_constant": 15.966, "refractive_index": 2.013, "tauc_gap_ev": 4.415, "bulk_modulus_gpa": 93.902, "shear_modulus_gpa": 45.384, "electronic_dielectric_constant": 3.92, "hse06_gap_between_levels_at_gamma_ev": 4.238, "failures": [], "structure_from_the_learned_potential": {"cubic_cell_side_angstrom": 10.977, "positions_angstrom": {"Al": [[2.547, 9.98, 6.539], [10.723, 9.102, 6.453], [8.639, 7.185, 0.178], [1.467, 1.129, 3.38], [5.982, 2.058, 8.375], [3.554, 5.276, 3.455], [3.626, 3.036, 8.368], [5.977, 5.886, 1.759], [0.253, 7.183, 1.987], [6.282, 8.62, 0.377], [9.86, 2.459, 3.194], [6.715, 10.662, 1.944], [4.711, 10.904, 8.05], [4.75, 8.206, 3.139], [3.599, 9.002, 9.739], [10.736, 5.667, 10.805], [0.775, 8.414, 10.355], [1.912, 7.886, 4.495], [8.565, 2.596, 5.888], [1.29, 3.72, 1.763], [6.794, 1.58, 4.054], [8.64, 10.694, 4.454], [0.812, 3.536, 9.474], [5.975, 4.557, 9.609], [6.018, 9.512, 5.749]], "Hf": [[5.973, 7.7, 8.624], [2.367, 9.914, 1.896], [3.823, 0.154, 4.396]], "La": [[5.8, 6.226, 5.793], [8.316, 7.737, 3.636], [0.022, 5.095, 4.51], [2.168, 6.434, 7.517], [9.238, 5.966, 7.624], [8.028, 3.467, 0.934], [9.64, 10.708, 0.902], [4.472, 2.259, 1.119], [8.504, 10.177, 8.33], [3.251, 5.887, 0.224], [1.87, 0.734, 9.764], [0.395, 1.786, 6.468]], "N": [[0.626, 5.455, 1.439], [2.041, 0.522, 5.174], [7.201, 3.086, 9.33], [4.397, 10.269, 6.239], [9.066, 4.118, 3.206], [9.024, 1.456, 4.508], [8.263, 5.907, 5.339], [3.134, 9.049, 3.597], [4.369, 6.544, 2.38], [6.425, 1.46, 2.242], [3.107, 0.817, 2.491], [7.008, 3.295, 5.079], [5.801, 4.585, 0.501], [0.711, 2.793, 3.317], [1.506, 8.531, 6.172], [4.343, 1.516, 9.23], [1.807, 2.727, 8.203], [5.995, 8.161, 4.489], [5.015, 3.164, 7.122]], "O": [[4.113, 4.497, 9.346], [2.838, 10.195, 8.303], [6.91, 10.908, 4.97], [6.451, 0.473, 7.805], [2.258, 7.815, 9.56], [6.869, 8.635, 7.095], [7.083, 7.243, 1.288], [8.755, 1.787, 7.444], [10.788, 10.71, 7.266], [2.511, 6.168, 4.61], [7.594, 8.051, 9.938], [4.502, 4.403, 4.704], [6.645, 5.791, 8.475], [4.421, 7.154, 7.472], [9.929, 3.657, 6.074], [10.02, 3.365, 9.224], [9.55, 1.859, 1.58], [5.436, 9.363, 1.895], [5.155, 9.555, 9.099], [9.728, 8.204, 7.598], [0.965, 5.265, 9.571], [3.03, 4.115, 2.152], [5.016, 1.821, 4.622], [3.109, 10.102, 0.04], [6.748, 5.39, 3.259], [7.258, 10.139, 0.352], [9.496, 9.372, 5.152], [1.38, 8.195, 1.076], [4.843, 7.711, 10.545], [8.998, 1.029, 9.87], [0.246, 10.05, 10.25], [0.355, 7.459, 3.696], [8.97, 5.438, 10.917], [0.26, 5.885, 6.624], [1.386, 2.92, 0.124], [8.197, 10.106, 2.836], [10.388, 7.325, 10.214], [0.627, 10.782, 2.448], [9.606, 7.807, 1.587]], "Si": [[5.268, 3.187, 5.495], [7.857, 4.657, 4.218], [8.728, 2.37, 8.994]]}}, "structure_relaxed_by_dft": {"cubic_cell_side_angstrom": 10.97, "positions_angstrom": {"Al": [[2.541, 9.995, 6.528], [10.732, 9.118, 6.464], [8.632, 7.178, 0.17], [1.472, 1.132, 3.402], [5.982, 2.041, 8.37], [3.551, 5.264, 3.447], [3.631, 3.026, 8.367], [5.974, 5.889, 1.754], [0.245, 7.175, 1.987], [6.279, 8.616, 0.355], [9.86, 2.472, 3.193], [6.714, 10.649, 1.931], [4.703, 10.887, 8.06], [4.742, 8.207, 3.121], [3.598, 8.998, 9.749], [10.722, 5.637, 10.799], [0.764, 8.396, 10.354], [1.902, 7.885, 4.486], [8.555, 2.593, 5.881], [1.289, 3.707, 1.765], [6.813, 1.588, 4.046], [8.631, 10.693, 4.456], [0.825, 3.54, 9.454], [5.977, 4.548, 9.596], [6.02, 9.524, 5.759]], "Hf": [[5.958, 7.685, 8.619], [2.343, 9.913, 1.896], [3.838, 0.148, 4.387]], "La": [[5.78, 6.239, 5.761], [8.326, 7.739, 3.637], [0.031, 5.096, 4.511], [2.157, 6.474, 7.526], [9.218, 5.975, 7.622], [8.01, 3.454, 0.933], [9.638, 10.714, 0.927], [4.479, 2.223, 1.073], [8.493, 10.159, 8.352], [3.241, 5.856, 0.22], [1.835, 0.718, 9.732], [0.409, 1.802, 6.464]], "N": [[0.625, 5.443, 1.446], [2.045, 0.515, 5.178], [7.198, 3.074, 9.329], [4.392, 10.268, 6.239], [9.058, 4.12, 3.197], [8.984, 1.471, 4.478], [8.258, 5.92, 5.334], [3.128, 9.04, 3.586], [4.367, 6.539, 2.381], [6.431, 1.459, 2.229], [3.098, 0.82, 2.493], [7.005, 3.312, 5.072], [5.785, 4.582, 0.498], [0.715, 2.796, 3.338], [1.507, 8.539, 6.163], [4.348, 1.51, 9.235], [1.814, 2.721, 8.181], [5.985, 8.179, 4.482], [5.02, 3.135, 7.123]], "O": [[4.112, 4.491, 9.337], [2.854, 10.18, 8.304], [6.907, 10.912, 4.975], [6.447, 0.451, 7.819], [2.253, 7.821, 9.567], [6.855, 8.631, 7.095], [7.078, 7.237, 1.272], [8.738, 1.785, 7.435], [10.823, 10.723, 7.29], [2.503, 6.166, 4.591], [7.592, 8.038, 9.917], [4.483, 4.391, 4.705], [6.646, 5.777, 8.46], [4.414, 7.137, 7.455], [9.915, 3.657, 6.073], [10.022, 3.371, 9.215], [9.578, 1.887, 1.571], [5.433, 9.356, 1.871], [5.161, 9.543, 9.115], [9.744, 8.209, 7.608], [0.982, 5.266, 9.575], [3.027, 4.106, 2.145], [5.028, 1.819, 4.615], [3.103, 10.106, 0.045], [6.742, 5.395, 3.256], [7.28, 10.125, 0.342], [9.495, 9.389, 5.172], [1.368, 8.192, 1.084], [4.836, 7.687, 10.535], [9.01, 1.031, 9.869], [0.226, 10.033, 10.264], [0.334, 7.456, 3.698], [8.954, 5.423, 10.909], [0.261, 5.873, 6.625], [1.388, 2.921, 0.116], [8.187, 10.097, 2.84], [10.377, 7.298, 10.211], [0.612, 10.783, 2.477], [9.593, 7.801, 1.581]], "Si": [[5.273, 3.184, 5.495], [7.857, 4.667, 4.213], [8.726, 2.369, 8.985]]}}, "run_times": ["melt and quench on the learned potential PET-MAD-S 1.6 (with VASP's single points, to correct its pressure), 6 runs (101 to 103 atoms): 3,400 to 6,140 s each on 4 vCPUs (AMD EPYC, Intel Xeon).", "r²SCAN+rVV10 relaxation in VASP, 6 runs (101 to 103 atoms): 434 to 728 s each on 16 vCPUs (AMD EPYC, Intel Xeon).", "r²SCAN response to a field in VASP, 4 runs (101 to 103 atoms): 1,318 to 2,484 s each on 16 vCPUs (AMD EPYC, Intel Xeon).", "r²SCAN+rVV10 force constants in VASP, 4 runs (101 to 103 atoms): 713 to 989 s each on 16 vCPUs (AMD EPYC, Intel Xeon).", "r²SCAN+rVV10 elastic constants in VASP, 6 runs (101 to 103 atoms): 1,029 to 1,833 s each on 16 vCPUs (AMD EPYC, Intel Xeon).", "HSE06 levels in VASP, 4 runs (101 to 103 atoms): 242 to 329 s each on 16 vCPUs (AMD EPYC, Intel Xeon).", "r²SCAN optical spectrum in VASP, 4 runs (101 to 103 atoms): 476 to 757 s each on 16 vCPUs (AMD EPYC, Intel Xeon).", "r²SCAN response to a field in VASP (again, by damped steps, as the Born charges had missed their sum rule) (101 atoms): 3,376 s on 16 vCPUs (AMD EPYC)."]}